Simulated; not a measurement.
{"step": "CHCHCHCHCHO* + O* → CHCHCHCHCO* + OH*", "face": "Pt(111)", "about": "Part of a network of reactions for the thermal atomic layer deposition of Pt on itself. The slab was cut from the crystal at rev-vdW-DF2's lattice (a = 3.954 Å), and is 6.8 Å thick, with its lowest 50% of atoms held. In rev-vdW-DF2's tests of this slab with Cl, CO and an adatom, a finer k-mesh than the energies' moved an energy of adsorption by up to 0.02 eV (1.5%), a wider cell (where the site was the same) by 0.03 eV (1.7%), and more held layers by 0.04 eV (2.7%), where the percentages are of those energies' mean size.", "method": "Plane-wave PAW DFT in our DFT code. rev-vdW-DF2 made the structures and vibrations, from starts that learned potentials proposed, and r²SCAN+rVV10, optB88-vdW and RPBE are single points on those structures. optB88-vdW is close kin to rev-vdW-DF2, so their agreement shows little, and RPBE has no dispersion, so it binds large fragments too weakly. A star marks what is adsorbed. Each fragment is alone in its cell on a clean face, where a film that grows is crowded and rough. Energies are electronic, with no zero-point energy unless they say so. The slab is Pt76, with its lowest 38 atoms held, in a cell of 1.29 nm² by 22.5 Å, with a dipole correction. Its k-mesh is 2×2 shifted for structures and 3×3 shifted for energies, which are extrapolated from a Gaussian smearing of 0.2 eV. Each energy had a search for lower electronic states. rev-vdW-DF2's also tested for a magnet, and the other methods have spin only where it found one. Wavenumbers are with the slab held still, so by the reduced mass the stretch of a bond to one of its atoms is too low, by up to about half where that atom is much the lighter. Reactants and products are each at their lowest found, and apart, from runs that aren't among those timed here. Atoms count as bonded within 1.22 times the sum of their covalent radii plus 0.1 Å, and hollows of different stacking aren't told apart.", "search": "The learned potential PET-MAD began 18 scans and 40 guesses with the bonds half made, and refined the lowest, which it also tried at 24 other places. Another learned potential climbed from 32 copies of the lowest tops. DFT tried 4 of the lowest paths, and a lower one may exist. Moves between sites and conformers are taken to be faster than the step. One calculator jumped between all these structures, which is the likely cause of any warning on its trajectory's energy.", "known_errors": ["Against 15 barriers of small molecules on Ru, Rh, Ir and NiAl, derived from measurements (three are those of functionals that match molecular beams, one of them RPBE), the mean absolute error was 0.41 eV (46% of the mean size) in rev-vdW-DF2, 0.50 (55%) in r²SCAN+rVV10, 0.35 (39%) in optB88-vdW and 0.16 (18%) in RPBE. On average rev-vdW-DF2 put the 7 from the gas 0.56 eV (77%) too low, the 5 splittings on the surface 0.29 eV (31%) too low and the 3 recombinations 0.28 eV (22%) too high. In rev-vdW-DF2, 29 differences between them of over 0.2 eV (0.87 on average) were 58% off, and 86% had the right sign. So rev-vdW-DF2 missed our pass mark (0.2 eV and 25%, with differences under 50% off and 85% right in sign). RPBE met it. Trends between faces are barely tested. No measured case had a halogen, a precursor or a large ligand, or was on Mo or a silicide.", "A random 162 steps were searched again on PET-MAD alone, about three times as hard and from another seed. In rev-vdW-DF2 its top was over 0.1 eV lower (about 14% of a typical barrier) in 24, and that much higher in 11. Only 10 of the lower ones were converged saddles that lead to the products, and those were at most 0.5 eV lower.", "As a test of the program alone, VASP made r²SCAN+rVV10 single points on the same structures for 1099 steps of smaller fragments without spin. Its barriers differed from our DFT code's by a mean 0.004 eV (0.6% of their mean size), and by at most 0.03."], "outcome": "The top is a saddle that was converged on DFT's forces, with a negative curvature along its mode. DFT relaxations from its two sides gave the structures before and after it. Those could stop at 0.05 eV/Å, so either may be a shelf and no true minimum.", "top_above_the_reactants_eV": {"rev-vdW-DF2": 1.2, "r²SCAN+rVV10": 1.38, "optB88-vdW": 1.25, "RPBE": 1.23, "range": "0.18 eV, 14% of their mean size (0.18 eV without RPBE)"}, "reaction_energy_eV": {"rev-vdW-DF2": -0.5, "r²SCAN+rVV10": -0.49, "optB88-vdW": -0.42, "RPBE": -0.48, "range": "0.08 eV, 17% of their mean size (0.08 eV without RPBE)", "signs": "agree"}, "rates": {"about": "By transition-state theory, at kT/h over the highest in free energy of the top and the two sides, with no tunnelling, diffusion or count of equivalent paths. Where two fragments meet, a constant is per site, and is to be multiplied by both coverages. The adsorbate's atoms vibrate harmonically on a rigid slab, with imaginary modes and those under 50 cm⁻¹ raised to that, which understates the entropy of what is loosely bound.", "°C": [200, 300, 400], "forward": {"rev-vdW-DF2_zero_point_change_to_the_top_eV": -0.16, "rev-vdW-DF2_prefactor_over_the_top_at_300_°C_per_s": "5.4e+12", "log10_rate_constant_per_s": {"rev-vdW-DF2": [1.6, 3.6, 5.0], "r²SCAN+rVV10": [-0.4, 2.0, 3.6], "optB88-vdW": [1.0, 3.1, 4.6], "RPBE": [1.3, 3.3, 4.8], "range": [2.0, 1.6, 1.4], "range_without_RPBE": [2.0, 1.6, 1.4]}}, "backward": {"rev-vdW-DF2_zero_point_change_to_the_top_eV": -0.14, "rev-vdW-DF2_prefactor_over_the_top_at_300_°C_per_s": "1.2e+13", "log10_rate_constant_per_s": {"rev-vdW-DF2": [-3.6, -0.6, 1.4], "r²SCAN+rVV10": [-5.5, -2.2, 0.1], "optB88-vdW": [-3.4, -0.4, 1.6], "RPBE": [-3.7, -0.7, 1.3], "range": [2.1, 1.8, 1.5], "range_without_RPBE": [2.1, 1.8, 1.5]}}}, "in_rev-vdW-DF2": {"apart": {"CHCHCHCHCHO*": "C to 2 Pt; C to 1 Pt (×3)", "O*": "O to 3 Pt", "CHCHCHCHCO*": "C to 2 Pt; C to 1 Pt (×4)", "OH*": "O to 2 Pt"}, "along_the_path": {"before": {"eV_against_the_top_on_the_structures_mesh": -0.99, "parting_C9–H10_Å": 1.12, "forming_H10–O12_Å": 2.32, "bonded": "C to 2 Pt; C to 1 Pt (×3); O to 3 Pt"}, "top": {"eV_against_the_top_on_the_structures_mesh": 0.0, "parting_C9–H10_Å": 1.52, "forming_H10–O12_Å": 1.1, "bonded": "C to 2 Pt; C to 1 Pt (×3); O to 2 Pt"}, "after": {"eV_against_the_top_on_the_structures_mesh": -0.94, "parting_C9–H10_Å": 3.71, "forming_H10–O12_Å": 0.98, "bonded": "C to 2 Pt; C to 1 Pt (×4); O to 2 Pt"}}, "at_the_top": {"bonds_to_the_slab_Å": {"C1–Pt(s)": [2.05, 2.07], "C3–Pt(s)": [2.18], "C5–Pt(s)": [2.19], "C7–Pt(s)": [2.12], "O12–Pt(s)": [2.14, 2.15]}, "own_bonds_Å": {"C1–C3": 1.47, "C3–C5": 1.43, "C5–C7": 1.48, "C7–C9": 1.47, "C9–O11": 1.19}, "bader_charge_e": -0.47, "bader_charges_e": {"C1": -0.14, "C3": -0.04, "C5": -0.03, "C7": -0.04, "C9": 0.88, "O11": -1.01, "O12": -0.83}, "work_function_eV": {"clean": 5.95, "with_it": 5.22}, "d_band_centre_of_the_bonded_atoms_when_clean_eV": -2.18, "largest_move_of_a_slab_atom_Å": 0.2, "wavenumbers_cm-1": "464i 79 109 157 206 253 270 305 350 387 407 439 448 495 578 618 735 749 832 834 924 950 970 1032 1049 1122 1178 1192 1338 1385 1414 1817 2923 2975 3017 3047", "structure_Å": "C1 0.00 0.00 1.63; H2 0.41 0.70 2.37; C3 -0.38 -1.34 2.09; H4 0.40 -1.91 2.62; C5 -1.71 -1.86 2.17; H6 -1.83 -2.83 2.66; C7 -2.91 -0.99 2.12; H8 -2.74 0.05 2.45; C9 -4.13 -1.52 2.74; H10 -4.39 -2.92 2.21; O11 -5.00 -1.05 3.41; O12 -4.67 -3.67 1.45; Pt(s) -1.16 0.79 0.14; Pt(s) 1.36 -0.36 0.11; Pt(s) -0.91 -2.21 0.16; Pt(s) -3.45 -0.89 0.08; Pt(s) -5.79 -2.57 -0.02; Pt(s) -3.12 -3.80 -0.03"}}, "run_times": ["a search for a fragment's poses with the learned potential PET-MAD (87 atoms): 528 s on 16 vCPUs (AMD EPYC).", "a search for a step's saddles with the learned potential PET-MAD (88 atoms): 3,426 s on 16 vCPUs (Intel Xeon).", "rev-vdW-DF2 search for a saddle and its ends in our DFT code, with the learned potential PET-MAD choosing the steps, 2 runs (88 atoms): 1,243 to 3,550 s each on 16 vCPUs (Intel Xeon).", "rev-vdW-DF2 relaxation of a slab in our DFT code (76 atoms): 85 s on 16 vCPUs (Intel Xeon).", "rev-vdW-DF2 single point on a slab in our DFT code, with a search for lower electronic states, 3 runs (76 to 88 atoms): 46 to 943 s each on 16 vCPUs (AMD EPYC, Intel Xeon).", "r²SCAN+rVV10 single point on a slab in our DFT code, with a search for lower electronic states, 2 runs (76 to 88 atoms): 208 to 234 s each on 16 vCPUs (AMD EPYC).", "optB88-vdW single point on a slab in our DFT code, with a search for lower electronic states, 2 runs (76 to 88 atoms): 71 to 253 s each on 16 vCPUs (AMD EPYC, Intel Xeon).", "RPBE single point on a slab in our DFT code, with a search for lower electronic states, 2 runs (76 to 88 atoms): 78 to 95 s each on 16 vCPUs (AMD EPYC, Intel Xeon).", "searches for saddles and their ends with a learned potential, and not DFT (88 atoms): 14 s on one shared H100.", "rev-vdW-DF2 force constants of an adsorbate by finite differences in our DFT code, 2 runs (88 atoms): 1,071 to 2,935 s each on 16 vCPUs (Intel Xeon)."]}